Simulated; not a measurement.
{"formula": "Y3ReC3", "space_group": "Cmcm", "property": "magnetic ground state among collinear orders", "method": {"name": "r²SCAN", "program": "dft", "known_error": "On metals with no moment on V to Ni or in an f shell in our tests, it told rightly whether a magnet has a net moment or is an antiferromagnet in 4 of 7, gave moments to 7 of 18 that have no magnetic order, and made weak magnets' moments several times too large. Its competing phases and elements may have used any of our builds. Put on one zero, their energies agreed within 0.13 meV per atom in nine of ten, but about one magnetic run in fifty ended in another state."}, "notes": ["The moments are spins alone, and a site's is that within a sphere whose radius is about 0.4 of its atom's shortest bond.", "A label such as Y1 counts that element's sites, in the structure's order.", "The values leave out spin–orbit coupling."], "caution": "Some of these results are doubtful; see the notes after them.", "values": {"magnetic_order": "antiferromagnetic", "kind_of_order_is_decided_in_this_method": true, "net_moment_μB_per_formula_unit": 0.0, "site_moments_μB": {"Y1": [0.03, -0.03], "Y2": [0.05, -0.05], "Re": [0.01, -0.01]}, "list_of_orders": [{"order": "spins opposed in none of the Y1–Y2 pairs at 3.41 Å, all of the Y1–Y1 pairs at 3.44 Å and none of the Y1–Y2 pairs at 3.45 Å", "energy_meV_per_magnetic_atom": -4.1}, {"order": "the ground state's order (spins opposed in none of the Y1–Y2 pairs at 3.41 Å, all of the Y1–Y1 pairs at 3.44 Å and all of the Y1–Y2 pairs at 3.45 Å)", "energy_meV_per_magnetic_atom": -3.7}, {"order": "spins opposed in none of the Y1–Y2 pairs at 3.41 Å, none of the Y1–Y1 pairs at 3.44 Å and half of the Y1–Y2 pairs at 3.45 Å", "energy_meV_per_magnetic_atom": -2.0}, {"order": "parallel spins", "energy_meV_per_magnetic_atom": 0}]}, "structure": {"cell": {"a": 8.694, "b": 10.486, "c": 5.153}, "sites": [["Y", "4c", 0, 0.109, 0.25], ["Y", "8g", 0.2117, 0.3823, 0.25], ["Re", "4c", 0, 0.6931, 0.25], ["C", "4c", 0, 0.8759, 0.25], ["C", "8g", 0.2048, 0.6225, 0.25]], "relaxed_in": "r²SCAN", "starting_structure": "a calculated one from the Alexandria database"}, "ground_state": {"method": "r²SCAN", "program": "dft", "energy_above_hull_meV_per_atom": 0}, "notes_on_the_results": {"notes": ["By their coarse meshes of k-points, the list's energies can be several meV off.", "Spins are parallel out to 3.41 Å, and opposed in all of the Y1–Y1 pairs at 3.44 Å and in all of the Y1–Y2 pairs at 3.45 Å. Each spin is spread over several atoms or lies between them. The spin density's absolute value adds up to 0.64 μB per formula unit, and the moments within atomic spheres, without their signs, to 0.14. The state that counts as parallel spins has a net moment of 0.46 μB per formula unit. DFT often gives a metal weak moments that the real one lacks, so this one's may not be real.", "This is the lowest state found from 17 collinear starts. The list's distances and energies, per Y, are from rougher runs with fewer k-points, on the structure relaxed from parallel spins. With the full k-points, and relaxed only where that promised a gain, this state lies 3.5 meV per Y below parallel spins. Relaxing this order promised next to no gain, so its structure is the one to which the parallel start relaxed. Most of the moment lies outside the spheres of the atoms that count as magnetic, so these energies aren't couplings between those atoms' spins. The list leaves out the starts that lost their opposed spins, or that were compared only on other k-points, and some higher states. With the full k-points, the start that is lowest in the list ends 0.1 meV per Y above this order, before either is relaxed.", "Another opposed order of its spins, which wasn't relaxed, may lie as low, and would have somewhat different moments and bands."]}}